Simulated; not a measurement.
{"formula": "Co2SbAs", "space_group": "Pmma", "property": "band gap", "method": {"name": "HSE06, without phonons or spin–orbit coupling", "program": "dft", "known_error": "In our tests HSE06 closed several narrow gaps, of up to 0.3 eV, and an optical one of 0.75 eV. A zero can also be false where the real crystal has a lower symmetry."}, "notes": ["The run keeps the crystal's symmetry, so it could miss a gap that needs orbitals or charges to order.", "The remaining notes are on the crystal's structure and ground state.", "r²SCAN puts the magnetic metals Cr, Fe and Co too low in energy beside many of their compounds, so one that has been made can seem unstable, most of all where that element is among its competing phases.", "r²SCAN can give a metal moments that are too large, or that the real one lacks, and can choose the wrong order."], "caution": "Some of these results are doubtful; see the notes after them.", "structure": {"cell": {"a": 5.076, "b": 3.748, "c": 6.452}, "sites": [["Co", "2a", 0, 0, 0], ["Co", "2d", 0, 0.5, 0.5], ["Sb", "2e", 0.25, 0, 0.3349], ["As", "2f", 0.25, 0.5, 0.8292]], "relaxed_in": "r²SCAN", "starting_structure": "a calculated one from the Open Quantum Materials Database"}, "values": {"band_gap_eV": 0.0}, "ground_state": {"method": "r²SCAN", "program": "dft", "energy_above_hull_meV_per_atom": 126, "band_gap_eV": 0.0, "band_gap_with_spin_orbit_eV": 0.0, "magnetic_order": "antiferromagnetic", "kind_of_order_is_decided_in_this_method": false}, "notes_on_the_results": {"notes": ["The moments change markedly in HSE06: one on Co is 1.21 μB, against 0.00 μB in r²SCAN.", "In a metal a hybrid usually overstates the moments of d electrons, so the larger moment needn't be the right one.", "The remaining notes are on the crystal's structure and ground state.", "Another structure of this formula, one from OQMD in space group Pmmn, lies 61 meV per atom below the crystal.", "The magnetic order is undecided, since the lowest states are too close to rank with confidence."]}, "run_times": {"this_property": ["HSE06 single point with band energies (16 atoms, 90 k-points, bands at 11 k-points, spin-polarised): 7.2 min on 16 vCPUs (Intel Xeon).", "HSE06 single point (16 atoms, 90 k-points, spin-polarised): 2.5 min on 16 vCPUs (Intel Xeon).", "Together these used 2.6 vCPU-hours."]}}